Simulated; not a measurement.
{"formula": "Cs2KCu2Cl6", "space_group": "C2/m", "property": "relaxed structure and formation energy", "method": {"name": "r²SCAN+U+rVV10 (U = 3 eV on Cu)", "program": "dft", "known_error": "On oxides, oxysalts and halides of mono- and divalent Cu in our tests, each left out of the fit of its elements' energies, it missed measured formation enthalpies by 0.02 eV per atom on average. Its competing phases and elements may have used any of our builds. Put on one zero, their energies agreed within 0.13 meV per atom in nine of ten, but about one magnetic run in fifty ended in another state."}, "notes": ["The hull is built from a list of measured and predicted phases of these elements, in the same method. Most of those were relaxed by a learned potential and then loosely by DFT, which in a few left the potential's cell as it was.", "The energies of the metals with a U, and of O₂, F₂ and Cl₂, each have a shift that is fitted to measured formation enthalpies.", "The states at the Fermi level are averaged over about 0.1 eV.", "A label such as Cl1 counts that element's sites, in the structure's order.", "The formation energy is relative to bcc Cs, bcc K, Cu's fitted energy and Cl₂'s fitted energy.", "Our list of phases has no other structure of this formula, so none was compared.", "r²SCAN+U+rVV10 can choose the wrong magnetic order, or give one to a crystal that really has none."], "caution": "Some of these results are doubtful; see the notes after them.", "values": {"formation_energy_eV_per_atom": -1.549, "energy_above_hull_meV_per_atom": 64, "band_gap_eV": 0.0, "states_at_fermi_level_per_eV_per_atom": 0.55, "unenhanced_sommerfeld_coefficient_mJ_per_K2_per_mol_of_atoms": 1.29, "density_g_per_cm3": 3.13, "volume_Å3_per_atom": 31.09, "magnetic_order": "ferromagnetic", "kind_of_order_is_decided_in_this_method": false, "net_moment_μB_per_formula_unit": 1.0, "dimensions_of_bonding": 3, "is_polar": false, "nearest_neighbours_Å": {"Cu–Cl": 2.19, "K–Cl": 3.02, "Cs–Cl": 3.44}, "neighbours": {"Cs": "9 Cl at 3.44 to 3.90 Å [1 more Cl at 4.63 Å]", "K": "6 Cl (4 at 3.02 and 2 at 3.03 Å) [KCl₆ octahedron, angles 75 to 105°]", "Cu": "3 Cl at 2.19 Å and 1 Cu at 2.93 Å [CuCl₃ trigonal plane]", "Cl1": "1 Cu at 2.19 Å, 1 K at 3.03 Å and 3 Cs (1 at 3.56 and 2 at 3.70 Å)", "Cl2": "1 Cu at 2.19 Å, 1 K at 3.02 Å and 3 Cs (1 at 3.44, 1 at 3.59 and 1 at 3.90 Å)"}, "lowest_mixture_of_other_formulas": [{"formula": "CsCuCl3", "space_group": "P6_122", "share_of_atoms": 0.455, "formation_energy_eV_per_atom": -1.427, "structure_is_from": "the Materials Project"}, {"formula": "Cs3Cu2Cl5", "space_group": "Pnma", "share_of_atoms": 0.303, "formation_energy_eV_per_atom": -1.685, "structure_is_from": "the Materials Project"}, {"formula": "K2CuCl3", "space_group": "Pnma", "share_of_atoms": 0.182, "formation_energy_eV_per_atom": -1.749, "structure_is_from": "the Materials Project"}, {"formula": "KCl", "space_group": "Fm-3m", "share_of_atoms": 0.061, "formation_energy_eV_per_atom": -2.232, "structure_is_from": "the Materials Project"}], "energy_above_that_mixture_meV_per_atom": 64}, "structure": {"cell": {"a": 13.094, "b": 7.21, "c": 8.141, "beta": 117.12}, "sites": [["Cs", "4i", 0.2197, 0, 0.7121], ["K", "2a", 0, 0, 0], ["Cu", "4i", 0.4469, 0, 0.2977], ["Cl", "4i", 0.2596, 0, 0.1755], ["Cl", "8j", 0.0524, 0.2547, 0.3233]], "relaxed_in": "r²SCAN+U+rVV10 (U = 3 eV on Cu)", "before_relaxation": {"source": "a calculated one from the Alexandria database", "space_group": "C2/m", "cell": {"a": 13.274, "b": 7.336, "c": 8.876, "beta": 116.9}, "sites": [["Cs", "4i", 0.2047, 0, 0.6924], ["K", "2a", 0, 0, 0], ["Cu", "4i", 0.4477, 0, 0.2505], ["Cl", "4i", 0.2634, 0, 0.1311], ["Cl", "8j", 0.0567, 0.2555, 0.311]]}}, "notes_on_the_results": {"notes": ["DFT reaches this structure both by itself and after a learned potential has taken the relaxation's first steps. No distortion of lower symmetry was looked for, except any that an order of spins or orbitals brings, so the crystal may be unstable against one.", "The magnetic order is undecided, since the lowest states are too close to rank with confidence.", "Occupations of the d shells' natural orbitals, out of 1 for each spin, with U = 3 eV on Cu: Cu, majority 1.00 × 2, 0.99 × 2, 0.98 and minority 1.00 × 2, 0.99, 0.98, 0.71.", "The electrons with a U may settle in several states, and this is the lowest that a search found in this cell.", "Its Fermi level lies about 0.2 eV above a gap of about 0.7 eV, with 1 electron between them for every 11 atoms, and about 0.2 eV below a gap of about 3.5 eV, with 1 hole between them for every 11 atoms.", "The crystal comes out as a metal with its U, which suits insulators: a U favours moments, and an order of charges or orbitals that would open a gap can be missed."]}, "run_times": {"relaxation_and_ground_state": ["The learned potential PET-MAD, first guess at the structure, which DFT may not use (11 atoms): 11 s on 4 vCPUs (AMD EPYC).", "r²SCAN+U+rVV10 single point, 7 runs (11 atoms): from 9 s (16 k-points, spin-polarised, light settings) to 45 s (30 k-points, spin-polarised) on 4 vCPUs (Intel Xeon), summing to 2.3 min.", "r²SCAN+U+rVV10 single point, 29 runs (spin-polarised): from 10 s (11 atoms, 96 k-points, light settings) to 4.8 min (44 atoms, 96 k-points) on 16 vCPUs, summing to 19 min.", "r²SCAN+U+rVV10 search for the lowest filling of the orbitals, 3 runs (11 atoms, spin-polarised, light settings): from 24 s to 1.9 min (both of those: 2×2×2 k-mesh) on 4 vCPUs (Intel Xeon), summing to 4.2 min.", "r²SCAN+U+rVV10 relaxation, 3 runs (11 atoms, spin-polarised): from 9 s (48 k-points, 2 steps) to 57 s (120 k-points, 8 steps) on 16 vCPUs (Intel Xeon), summing to 90 s.", "r²SCAN+U+rVV10 single point with band energies, 2 runs (11 atoms, 384 k-points, spin-polarised): 47 s (bands at 10 k-points) and 1.9 min (bands at 213 k-points) on 16 vCPUs (Intel Xeon).", "Together these used 6.6 vCPU-hours."]}}